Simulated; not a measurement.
{"formula": "Y4Al4O11", "space_group": "P1", "property": "point defect", "of": {"defect": "O vacancy", "site": ["O", "1a", 0.2186, 0.8432, 0.707]}, "method": {"name": "HSE06 supercell at one k-point, with the atoms held where r²SCAN left them after a search in PBEsol, and corrected for its size", "program": "VASP 6.6.1, with our DFT code for the band gap and the permittivities, and pydefect 0.10.1 for the correction", "known_error": "Seven anion vacancies' levels were 0.5 eV from measured ones on average."}, "notes": ["The remaining notes are on the crystal's structure and ground state.", "The gap in r²SCAN is typically 20 to 30% too narrow, by our tests."], "caution": "Some of these results are doubtful; see the notes after them.", "values": {"host_band_gap_eV": 2.77, "stable_charges": [1, 0, -1, -2], "transition_levels": [{"charges": "+1/0", "above_valence_band_eV": 0.42, "below_conduction_band_eV": 2.35}, {"charges": "0/-1", "above_valence_band_eV": 2.15, "below_conduction_band_eV": 0.62}, {"charges": "-1/-2", "above_valence_band_eV": 2.45, "below_conduction_band_eV": 0.32}]}, "structure": {"cell": {"a": 5.183, "b": 5.309, "c": 7.375, "alpha": 89.96, "beta": 89.92, "gamma": 89.84}, "sites": [["Y", "1a", 0, 0, 0], ["Y", "1a", 0.0222, 0.1017, 0.5], ["Y", "1a", 0.4956, 0.6001, 0.5039], ["Y", "1a", 0.5221, 0.4998, 0.0019], ["Al", "1a", 0.0102, 0.5513, 0.2509], ["Al", "1a", 0.0111, 0.5493, 0.7503], ["Al", "1a", 0.5112, 0.0492, 0.751], ["Al", "1a", 0.5113, 0.0505, 0.2516], ["O", "1a", 0.0941, 0.5709, 0.0002], ["O", "1a", 0.2194, 0.8424, 0.294], ["O", "1a", 0.2186, 0.8432, 0.707], ["O", "1a", 0.3032, 0.3432, 0.2966], ["O", "1a", 0.4267, 0.0738, 0], ["O", "1a", 0.5908, 0.0321, 0.5018], ["O", "1a", 0.7177, 0.7579, 0.7944], ["O", "1a", 0.7194, 0.7603, 0.2058], ["O", "1a", 0.8018, 0.2588, 0.7934], ["O", "1a", 0.8037, 0.2583, 0.2066], ["O", "1a", 0.9266, 0.531, 0.5004]], "relaxed_in": "r²SCAN", "starting_structure": "a calculated one from the Open Quantum Materials Database"}, "ground_state": {"method": "r²SCAN", "program": "our DFT code", "energy_above_hull_meV_per_atom": 82, "magnetic_order": "none"}, "notes_on_the_results": {"notes": ["The perfect crystal gains by a distortion that a defect or a carrier set off in another calculation, so it is probably unstable at 0 K, and these numbers are for the undistorted form.", "Charges from +2 to −2 were calculated, in a supercell of 76 atoms whose images lie 10.4 Å apart. There, at one mean-value k-point, away from Γ, VASP relaxed 13 defect structures with PBEsol, and then, with r²SCAN, the best at each charge that the defect held. A relaxation stops, often at its first step in the second functional, once it is predicted to gain under 4 meV more in the first or 8 meV in the second, and that gain is counted. One that runs out of steps may have up to 50 meV left. The size correction (after Kumagai and Oba) uses a static permittivity of 17 to 21 by axis. Of three sites it is on the one that is lowest at a charge of 0, by 0.16 and 0.40 eV in PBEsol. Its other charges were started only there, and on another site its levels may differ. Of the eleven sites that O has, only three were calculated.", "VASP then ran HSE06 on four of the defect's structures and on the perfect cell, with the atoms held. Those are the states that were stable in r²SCAN or might become so, and the hybrid hasn't tested any other charge. The valence-band top is the perfect cell's highest level, moved by r²SCAN's step from its k-point to the true top, and the gap of 2.8 eV is HSE06's by our DFT code.", "As the Fermi level rises through the gap, the defect's charge goes from +1 to 0, then −1, then −2. (+1/0) lies 0.42 eV above the valence-band top and 2.35 eV below the conduction-band bottom. (0/−1) lies 2.15 eV above the valence-band top and 0.62 eV below the conduction-band bottom. (−1/−2) lies 2.45 eV above the valence-band top and 0.32 eV below the conduction-band bottom.", "Counting from the valence-band top, the study from r²SCAN's energies, in the same gap, has (+1/0) at 0.49 eV; (0/−1) at 2.08 eV; (−1/−2) at 2.46 eV.", "At a charge of 0, its 2 nearest Al (at first 1.91 Å away) move by under 0.05 Å on average, and its nearest Y (at first 2.29 Å away) moves about 0.05 Å inwards. At a charge of −1, with one unpaired electron and 68% of the atoms' spin on five Y, its 2 nearest Al (at first 1.91 Å away) move about 0.05 Å inwards, and its nearest Y (at first 2.29 Å away) moves about 0.15 Å inwards. At a charge of +1, with one unpaired electron and 56% of the atoms' spin on four Y, its 2 nearest Al (at first 1.91 Å away) move by under 0.05 Å on average, and its nearest Y (at first 2.29 Å away) moves by under 0.05 Å on average. At a charge of −2, its 2 nearest Al (at first 1.91 Å away) move about 0.05 Å inwards, and its nearest Y (at first 2.29 Å away) moves about 0.25 Å inwards.", "HSE06 often makes so wide a gap too narrow, by a few tenths of an eV or, in the widest, by over 2 eV, so levels may lie further from one edge or both than is given, and one just inside the true gap may be missed."]}, "run_times": {"this_property": ["Our DFT code, r²SCAN single point (19 atoms, 48 k-points): 2 s on one H100 GPU.", "Our DFT code, HSE06 single point with band energies (19 atoms, 48 k-points, bands at 3 k-points): 2.4 min on 16 vCPUs (AMD EPYC).", "Our DFT code, r²SCAN single point with band energies (19 atoms, 96 k-points, bands at 4 k-points): 29 s on 4 vCPUs (Intel Xeon 6975P-C).", "Our DFT code, r²SCAN DFPT Γ-point phonons, permittivity and Born charges with their ground state (19 atoms, 72 k-points, further k-points of its own for the field's response): 58 s on 16 vCPUs (AMD EPYC).", "pydefect, finite-size charge corrections, 16 runs: 2 to 3 s each on 4 vCPUs, summing to 38 s.", "Its runs, timed or not, include those on the perfect crystal, and the semilocal search for the defect's structures."]}}